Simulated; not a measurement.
{"formula": "GdAs", "space_group": "Fm-3m", "property": "relaxed structure and ground state", "method": {"name": "r²SCAN", "program": "dft", "in_general": "The crystal is relaxed with density functional theory in a plane-wave PAW code, using r²SCAN, a meta-GGA functional, with spin. DFT starts from a learned potential's guess (PET-MAD or PET-OMat) where that lies near the starting structure, and from the starting structure too where the guess goes far. A few collinear magnetic orders are tried wherever a moment survives, and the relaxation keeps the starting symmetry unless such an order lowers it. All this is at 0 K, for perfectly ordered crystals, without zero-point energy, spin–orbit coupling, a Hubbard U or long-range dispersion forces."}, "values": {"volume_Å3_per_atom": 25.51, "density_g_per_cm3": 7.56, "formation_energy_eV_per_atom": -1.746, "cohesive_energy_eV_per_atom": 5.19, "band_gap_eV": 0.0, "magnetic_order": "antiferromagnetic", "net_spin_moment_μB_per_formula_unit": 0.0, "largest_atomic_spin_moment_μB": 7.03}, "structure": {"cell": {"a": 5.887}, "sites": [["Gd", "4a", 0, 0, 0], ["As", "4b", 0.5, 0.5, 0.5]], "relaxed_in": "r²SCAN", "starting_structure": "a measured one from the Crystallography Open Database", "before_relaxation": {"space_group": "Fm-3m", "cell": {"a": 5.854}, "sites": [["Gd", "4a", 0, 0, 0], ["As", "4b", 0.5, 0.5, 0.5]]}}, "measured": ["Measured at an unlisted temperature: a = 5.854 Å (Wyckoff, Crystal Structures, volume 1, 1963; COD 9008637). The relaxed volume is 1.7% larger."], "notes_on_the_results": {"notes": ["Relaxed GdAs: space group Fm-3m, 2 atoms in the primitive cell, 25.51 Å³ per atom, 7.56 g/cm³", "Neighbours: Gd has 6 As at 2.94 Å [GdAs₆ octahedron]. As has 6 Gd at 2.94 Å.", "Formation energy: −1.746 eV per atom, from ferromagnetic hcp Gd (space group P6_3/mmc) and black As (space group Cmce, not its usual form).", "Magnetism: antiferromagnetic, with no net moment. Spins are opposed in half of the Gd–Gd pairs at 4.16 Å and in all at 5.89 Å. The spins form alternating (111) layers, 3.4 Å apart. The moments within atomic spheres, whose radii are about 0.4 of each atom's shortest bond and so grow with it, are Gd ±7.03 μB.", "This is the lowest state found from four collinear starts. On the structure relaxed from parallel spins, rougher runs with fewer k-points give the states these energies in meV per Gd, by the share of Gd–Gd pairs that are opposed: this order (half at 4.16 Å and all at 5.89 Å), −4.3; parallel, 0; 2/3 at 4.16 Å and 1/3 at 5.89 Å, +1.4; 2/3 at 4.16 Å and none at 5.89 Å, +2.9. With each relaxed and with the full k-points, this state lies 4.0 meV per Gd below parallel spins.", "Band gap (r²SCAN): none, as the valence and conduction bands overlap, by at least 0.40 eV. The density of states at the Fermi level, averaged over about 0.1 eV, is 0.08 per eV per atom."]}, "run_times": {"this_calculation": ["r²SCAN single point, 7 runs (spin-polarised): from 3 s (2 atoms, 6×6×6 k-mesh) to 11 s (8 atoms, 432 k-points, light settings) on 4 vCPUs (AMD EPYC), summing to 43 s.", "r²SCAN relaxation, 2 runs (2 atoms, spin-polarised): 7 s (12×12×12 k-mesh, 4 steps) and 9 s (16×16×16 k-mesh, 2 steps) on 4 vCPUs (AMD EPYC).", "r²SCAN relaxation (4 atoms, 2,048 k-points, spin-polarised, 4 steps): 22 s on 16 vCPUs (AMD EPYC).", "r²SCAN single point with band energies, 3 runs (4 atoms, 2,048 k-points, spin-polarised): from 9 s (bands at 9 k-points) to 15 s (bands at 739 k-points) on 16 vCPUs (AMD EPYC), summing to 37 s.", "Together these used 20 vCPU-minutes."]}}